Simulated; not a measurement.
{"formula": "RbIn2GaI8", "space_group": "P-3", "property": "Bader charges", "method": {"name": "r²SCAN+rVV10, with Bader's analysis of the density", "program": "our DFT code", "known_error": "In our tests on over 100 crystals, our DFT code's and VASP's mean charges of an element differed by 0.01 e in the median, and by about 0.3 e at most, in perchlorates, where our DFT code's match a calculation with all the electrons."}, "notes": ["A Bader charge is not an oxidation state: in a salt it's usually smaller, and in an alloy it also counts how the atoms share the space.", "Our own script averages the atoms' charges, and gives any maximum of the density on a bond between two like atoms of a non-metal or metalloid to those atoms.", "The values leave out spin–orbit coupling.", "The remaining notes are on the crystal's structure and ground state.", "The gap of a halide in r²SCAN+rVV10 is typically 25 to 35% too narrow, by our tests."], "structure": {"cell": {"a": 7.496, "c": 10.881}, "sites": [["Rb", "1a", 0, 0, 0], ["In", "2d", "1/3", "2/3", 0.2429], ["Ga", "1b", 0, 0, 0.5], ["I", "2d", "1/3", "2/3", 0.9925], ["I", "6g", 0.0213, 0.3469, 0.6811]], "relaxed_in": "r²SCAN+rVV10", "starting_structure": "a calculated one from the Alexandria database"}, "values": {"mean_charges_e": {"Rb": 0.9, "In": 1.14, "Ga": 0.57, "I": -0.47}, "mean_basin_volumes_Å3": {"Rb": 36.5, "In": 21.8, "Ga": 23.7, "I": 52.7}}, "ground_state": {"method": "r²SCAN+rVV10", "program": "our DFT code", "energy_above_hull_meV_per_atom": 58, "magnetic_order": "none"}, "run_times": {"this_property": ["Our DFT code, r²SCAN+rVV10 single point with Bader charges (12 atoms, 81 k-points): 14 s on 16 vCPUs (Intel Xeon)."]}}